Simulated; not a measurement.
{"material": "amorphous Sr₀.₆La₀.₄O₁.₂ on InGaAs₂", "family": "amorphous insulators on silicon, germanium and other cubic channels", "design": {"channel": "InGaAs2", "host": "Sr", "guest": "La", "share": 0.4, "nitrogen": 0}, "what": "one periodic stack of amorphous Sr₀.₆La₀.₄O₁.₂ and InGaAs₂(001), with two interfaces", "formula": "Ga24In24La24Sr36As40O84", "method": "A stack is periodic, with two abrupt interfaces on InGaAs₂(001), and has no native oxide, interlayer, hydrogen or fixed charge. Both of the channel's faces end in Ga and In. The insulator has just enough extra anions to take the electrons of the faces' cut bonds. The channel is an unstrained, ordered cell of eight atoms, and not a random alloy. The insulator was melted and quenched between the faces by the learned potential PET-MAD, with every mass set to 25 u, under restraints that keep the channel whole, its back bonds free of anions, the anions apart and the film unpolarised. Then r²SCAN relaxed it for up to about eight steps at one k-point, with the channel's inner planes held, and lined up the two sides by the potentials at their atoms. The insulator's edges are medians over 6 cells of the glass alone, which PET-MAD quenched and r²SCAN relaxed. They are from PBE0 with 1/ε∞ of exact exchange, in one snapshot of PET-MAD's zero-point and 300 K vibrations. The channel's edges are HSE06's at r²SCAN's lattice, with the valence edge raised as spin–orbit coupling raises r²SCAN's. The code is our DFT code, but for the channel's lattice and spin–orbit shift and the glass's ε∞, which are VASP's.", "check_against_measurements": {"summary": "This method failed its check, against internal photoemission from one group on 12 channels and photoemission from seven groups on silicon. Between channels, a change in the insulator's conduction edge over the channel's valence edge was 0.68 eV off (root mean square), where 0.5 was allowed and predicting no change gives 0.70. A change of insulator was 0.69 eV off for electrons, against 0.64, and 0.87 for holes, against 0.92. Without silica, both were about twice as far off as predicting no change. Against internal photoemission, the conduction edges of insulators other than silica lay 0.5 eV too low on silicon, on average, and 0.5 eV too high on germanium. Barriers for holes were 0.7 eV too high on average, and Al₂O₃'s and HfO₂'s on silicon 0.9 to 2.3 eV too high. Nine of the alloy channels weren't compared, SiGe among them. The channel's gap, which the barrier for electrons subtracts, is unchecked, as are the density, the permittivity and the bonds.", "properties": {}}, "caveats": ["The potential feels no long-range field, and it sets where the ions near the interface end up, and so the interface's dipole. Melting eight pairs again in r²SCAN moved their mean barriers by up to 0.7 eV, and the standard errors leave that out.", "A stack has a gap if r²SCAN gives it over 0.3 eV at its one k-point. The others are averaged in, and the mean is unsound if they are the majority.", "By our own rule, a cell is partly crystallised if its cations' strongest Bragg peak is over half a perfect crystal's. Glassy ones have 0.15 to 0.4 of it, and some lie between.", "The hybrid's gaps of these glasses can miss those of real films by about 2 eV either way. Silica's is 9.9 eV against a measured 8.9 (Afanas'ev and Stesmans, 2000)."], "this_stack": {"electron_barrier_ev": 1.792, "hole_barrier_ev": 2.14, "r2scan_gap_at_one_k_point_ev": 1.553}, "mean_of_all_stacks": {"electron_barrier_ev": 2.131, "hole_barrier_ev": 1.8, "percent_with_a_gap": 100.0}, "partly_crystallised": false, "strongest_bragg_peak_of_the_cations": 0.234, "mean_atom_of_the_channel_faces": {"bonds_to_insulator_anions": 2.0, "bonds_to_insulator_cations": 0.0, "bonds_along_the_face": 0.0, "share_with_under_four_bonds": 0.0}, "largest_force_left_ev_angstrom": 1.039, "quench_ps": 13.8, "structure_from_learned_potential": {"lattice_angstrom": [[11.782, 0.0, 0.0], [0.0, 11.782, 0.0], [0.0, 0.0, 37.101]], "sites_fractional": [["Ga", 0.9905, 0.9922, 0.3944], ["In", 0.2763, 0.275, 0.4032], ["Ga", 0.0348, 0.522, 0.4019], ["In", 0.2454, 0.7339, 0.3855], ["Ga", 0.5157, 0.0254, 0.3998], ["In", 0.7254, 0.2341, 0.3999], ["Ga", 0.4923, 0.4783, 0.4056], ["In", 0.7696, 0.7696, 0.3972], ["As", 0.1204, 0.3738, 0.3621], ["As", 0.3867, 0.1334, 0.3593], ["As", 0.1178, 0.8814, 0.3548], ["As", 0.3994, 0.6115, 0.3574], ["As", 0.6145, 0.3775, 0.3598], ["As", 0.8849, 0.1347, 0.3595], ["As", 0.611, 0.8761, 0.361], ["As", 0.8917, 0.6227, 0.3605], ["Ga", 0.002, 0.253, 0.3185], ["In", 0.2569, 0.0081, 0.3174], ["Ga", 0.9991, 0.7494, 0.3176], ["In", 0.2508, 0.4979, 0.3182], ["Ga", 0.5012, 0.2532, 0.3181], ["In", 0.7506, 0.0009, 0.3192], ["Ga", 0.5016, 0.7495, 0.3181], ["In", 0.752, 0.5016, 0.3192], ["As", 0.1151, 0.125, 0.2779], ["As", 0.385, 0.375, 0.2779], ["As", 0.1151, 0.625, 0.2779], ["As", 0.385, 0.875, 0.2779], ["As", 0.6151, 0.125, 0.2779], ["As", 0.885, 0.375, 0.2779], ["As", 0.6151, 0.625, 0.2779], ["As", 0.885, 0.875, 0.2779], ["Ga", 0.0, 0.0, 0.2382], ["In", 0.25, 0.25, 0.2382], ["Ga", 0.0, 0.5, 0.2382], ["In", 0.25, 0.75, 0.2382], ["Ga", 0.5, 0.0, 0.2382], ["In", 0.75, 0.25, 0.2382], ["Ga", 0.5, 0.5, 0.2382], ["In", 0.75, 0.75, 0.2382], ["As", 0.1151, 0.375, 0.1985], ["As", 0.385, 0.125, 0.1985], ["As", 0.1151, 0.875, 0.1985], ["As", 0.385, 0.625, 0.1985], ["As", 0.6151, 0.375, 0.1985], ["As", 0.885, 0.125, 0.1985], ["As", 0.6151, 0.875, 0.1985], ["As", 0.885, 0.625, 0.1985], ["Ga", 0.0, 0.25, 0.1588], ["In", 0.25, 0.0, 0.1588], ["Ga", 0.0, 0.75, 0.1588], ["In", 0.25, 0.5, 0.1588], ["Ga", 0.5, 0.25, 0.1588], ["In", 0.75, 0.0, 0.1588], ["Ga", 0.5, 0.75, 0.1588], ["In", 0.75, 0.5, 0.1588], ["As", 0.1151, 0.125, 0.1191], ["As", 0.385, 0.375, 0.1191], ["As", 0.1151, 0.625, 0.1191], ["As", 0.385, 0.875, 0.1191], ["As", 0.6151, 0.125, 0.1191], ["As", 0.885, 0.375, 0.1191], ["As", 0.6151, 0.625, 0.1191], ["As", 0.885, 0.875, 0.1191], ["Ga", 0.0054, 0.9957, 0.0786], ["In", 0.2565, 0.2437, 0.0783], ["Ga", 0.0007, 0.4975, 0.0805], ["In", 0.2492, 0.7491, 0.0782], ["Ga", 0.5033, 0.9975, 0.0792], ["In", 0.7528, 0.2494, 0.0791], ["Ga", 0.5065, 0.4953, 0.0795], ["In", 0.7517, 0.7483, 0.0782], ["As", 0.121, 0.3786, 0.0411], ["As", 0.3922, 0.1155, 0.036], ["As", 0.1092, 0.8636, 0.0345], ["As", 0.4004, 0.6274, 0.0404], ["As", 0.6194, 0.3709, 0.037], ["As", 0.8981, 0.13, 0.0401], ["As", 0.6189, 0.8758, 0.0373], ["As", 0.8818, 0.611, 0.0378], ["Ga", 0.0008, 0.263, 1.0], ["In", 0.2809, 0.9549, 0.0001], ["Ga", 0.0251, 0.697, 0.9968], ["In", 0.2591, 0.5098, 0.0046], ["Ga", 0.5357, 0.222, 0.9973], ["In", 0.7535, 0.017, 0.0026], ["Ga", 0.4969, 0.755, 0.9963], ["In", 0.7708, 0.4656, 0.9936], ["O", 0.6978, 0.0596, 0.6939], ["O", 0.4742, 0.935, 0.7223], ["O", 0.1444, 0.8207, 0.589], ["O", 0.5987, 0.124, 0.8879], ["O", 0.0458, 0.0253, 0.44], ["Sr", 0.5024, 0.4817, 0.9394], ["Sr", 0.4472, 0.2538, 0.8573], ["O", 0.0804, 0.2173, 0.96], ["O", 0.006, 0.4468, 0.8894], ["O", 0.0524, 0.0972, 0.8256], ["O", 0.3611, 0.1146, 0.6793], ["Sr", 0.2325, 0.4634, 0.5973], ["Sr", 0.3543, 0.4223, 0.7658], ["O", 0.342, 0.2487, 0.8013], ["O", 0.5567, 0.1655, 0.6335], ["Sr", 0.9453, 0.8452, 0.4667], ["O", 0.2464, 0.0171, 0.9499], ["La", 0.5371, 0.9939, 0.6639], ["Sr", 0.7308, 0.237, 0.7427], ["Sr", 0.517, 0.7664, 0.4523], ["O", 0.5819, 0.6758, 0.9647], ["O", 0.4376, 0.5478, 0.7008], ["O", 0.9874, 0.4696, 0.4458], ["O", 0.7696, 0.4293, 0.7699], ["O", 0.299, 0.028, 0.5085], ["Sr", 0.9609, 0.2659, 0.8563], ["Sr", 0.6866, 0.9295, 0.7542], ["La", 0.9835, 0.7026, 0.6046], ["Sr", 0.1791, 0.1978, 0.5183], ["Sr", 0.9498, 0.8122, 0.8582], ["O", 0.757, 0.4802, 0.5116], ["O", 0.3832, 0.9265, 0.6082], ["La", 0.2765, 0.219, 0.9459], ["La", 0.2451, 0.9718, 0.4537], ["O", 0.4724, 0.2783, 0.9561], ["O", 0.461, 0.4474, 0.8761], ["Sr", 0.2303, 0.7755, 0.7816], ["O", 0.2624, 0.9855, 0.7796], ["O", 0.0597, 0.3734, 0.8086], ["Sr", 0.8984, 0.0297, 0.6908], ["Sr", 0.2982, 0.8611, 0.5435], ["La", 0.9765, 0.9862, 0.7801], ["O", 0.3186, 0.1429, 0.8911], ["O", 0.6684, 0.7128, 0.7386], ["O", 0.9166, 0.8612, 0.6454], ["O", 0.2692, 0.5873, 0.8038], ["O", 0.1543, 0.9493, 0.661], ["O", 0.2315, 0.619, 0.8836], ["Sr", 0.455, 0.9985, 0.9163], ["O", 0.8825, 0.8947, 0.4096], ["Sr", 0.9343, 0.4925, 0.6663], ["O", 0.4441, 0.9782, 0.4409], ["Sr", 0.7642, 0.7548, 0.6779], ["La", 0.2578, 0.9911, 0.7164], ["Sr", 0.465, 0.1147, 0.7742], ["O", 0.888, 0.309, 0.6996], ["O", 0.3978, 0.3772, 0.4287], ["La", 0.7117, 0.087, 0.8349], ["O", 0.1432, 0.805, 0.49], ["O", 0.6049, 0.1316, 0.4226], ["La", 0.275, 0.7981, 0.6368], ["O", 0.5813, 0.9726, 0.8104], ["Sr", 0.5462, 0.3057, 0.5827], ["Sr", 0.3227, 0.1242, 0.6131], ["Sr", 0.9938, 0.2411, 0.4453], ["O", 0.7943, 0.2985, 0.446], ["O", 0.1132, 0.8887, 0.8906], ["Sr", 0.0419, 0.7782, 0.6998], ["Sr", 0.6392, 0.8022, 0.8491], ["La", 0.8066, 0.5457, 0.8842], ["O", 0.6468, 0.5996, 0.8516], ["Sr", 0.756, 0.2725, 0.5093], ["O", 0.4031, 0.8236, 0.8808], ["O", 0.7148, 0.4693, 0.9405], ["O", 0.2586, 0.77, 0.7143], ["La", 0.1052, 0.5362, 0.8392], ["La", 0.77, 0.7554, 0.9545], ["Sr", 0.0821, 0.2455, 0.6821], ["La", 0.2366, 0.6517, 0.4732], ["O", 0.2587, 0.4245, 0.9557], ["O", 0.97, 0.2541, 0.5118], ["La", 0.7658, 0.5119, 0.5746], ["O", 0.9463, 0.6568, 0.9542], ["O", 0.9414, 0.6087, 0.7228], ["Sr", 0.7714, 0.5173, 0.4475], ["La", 0.5233, 0.5764, 0.6361], ["Sr", 0.9984, 0.4597, 0.5113], ["La", 0.6473, 0.423, 0.8174], ["O", 0.8098, 0.0891, 0.777], ["O", 0.6182, 0.4114, 0.6601], ["O", 0.561, 0.5572, 0.4418], ["O", 0.3977, 0.6866, 0.5031], ["Sr", 0.7534, 0.2412, 0.6469], ["Sr", 0.5321, 0.5038, 0.5089], ["La", 0.7243, 0.2358, 0.9201], ["Sr", 0.2339, 0.5475, 0.6883], ["O", 0.3158, 0.7782, 0.4353], ["Sr", 0.2234, 0.0161, 0.8487], ["O", 0.3364, 0.614, 0.6295], ["Sr", 0.6262, 0.4924, 0.7274], ["O", 0.5657, 0.5148, 0.577], ["O", 0.7866, 0.3192, 0.5845], ["La", 0.4764, 0.7352, 0.723], ["O", 0.076, 0.3805, 0.6321], ["O", 0.783, 0.7599, 0.8956], ["O", 0.61, 0.2261, 0.8093], ["O", 0.9603, 0.5508, 0.5678], ["O", 0.554, 0.7657, 0.6661], ["O", 0.9232, 0.6187, 0.8352], ["O", 0.0893, 0.6469, 0.6512], ["O", 0.235, 0.1951, 0.4514], ["Sr", 0.9693, 0.4232, 0.7522], ["La", 0.8591, 0.7003, 0.7752], ["Sr", 0.4581, 0.1884, 0.4689], ["O", 0.8785, 0.8655, 0.7306], ["O", 0.9446, 0.1446, 0.634], ["O", 0.1528, 0.3815, 0.5454], ["O", 0.1587, 0.6375, 0.9787], ["O", 0.0389, 0.794, 0.7907], ["O", 0.1385, 0.133, 0.5818], ["O", 0.545, 0.2926, 0.5174], ["La", 0.4167, 0.6026, 0.8467], ["O", 0.7675, 0.3549, 0.8672], ["La", 0.2488, 0.7778, 0.9169], ["O", 0.9085, 0.3672, 0.9767], ["Sr", 0.1591, 0.2159, 0.7807], ["O", 0.8655, 0.1331, 0.8979], ["Sr", 0.009, 0.028, 0.9342], ["La", 0.459, 0.2965, 0.6758], ["O", 0.5284, 0.299, 0.7333], ["O", 0.8463, 0.9305, 0.9644], ["La", 0.0422, 0.9888, 0.6119], ["O", 0.6525, 0.1375, 0.977], ["O", 0.5084, 0.5308, 0.7891], ["O", 0.7621, 0.7303, 0.4516], ["O", 0.3727, 0.3331, 0.6189], ["La", 0.0628, 0.4753, 0.9445], ["O", 0.0752, 0.0819, 0.729], ["O", 0.1763, 0.3787, 0.7235], ["O", 0.8097, 0.6162, 0.6308], ["O", 0.3926, 0.8435, 0.9723], ["O", 0.141, 0.6265, 0.416], ["La", 0.0004, 0.2842, 0.5844], ["O", 0.8071, 0.8603, 0.8124]]}, "structure_after_r2scan": {"lattice_angstrom": [[11.782, 0.0, 0.0], [0.0, 11.782, 0.0], [0.0, 0.0, 37.101]], "sites_fractional": [["Ga", 0.9816, 0.9937, 0.3937], ["In", 0.2646, 0.2744, 0.4026], ["Ga", 0.0225, 0.522, 0.4028], ["In", 0.2309, 0.7309, 0.3894], ["Ga", 0.5048, 0.0252, 0.3993], ["In", 0.7172, 0.2322, 0.4008], ["Ga", 0.4807, 0.48, 0.4046], ["In", 0.7617, 0.7682, 0.3964], ["As", 0.1129, 0.3766, 0.3617], ["As", 0.38, 0.1356, 0.3585], ["As", 0.1121, 0.8797, 0.3552], ["As", 0.3887, 0.6162, 0.3583], ["As", 0.6098, 0.3779, 0.36], ["As", 0.8793, 0.1383, 0.359], ["As", 0.6035, 0.8756, 0.3605], ["As", 0.8876, 0.6241, 0.3596], ["Ga", 0.0004, 0.253, 0.3185], ["In", 0.2538, 0.0043, 0.3179], ["Ga", 0.9975, 0.7487, 0.3175], ["In", 0.2485, 0.4964, 0.3185], ["Ga", 0.4997, 0.2522, 0.3183], ["In", 0.7482, 0.999, 0.32], ["Ga", 0.4977, 0.7478, 0.3183], ["In", 0.75, 0.4992, 0.3195], ["As", 0.1151, 0.125, 0.2779], ["As", 0.385, 0.375, 0.2779], ["As", 0.1151, 0.625, 0.2779], ["As", 0.385, 0.875, 0.2779], ["As", 0.6151, 0.125, 0.2779], ["As", 0.885, 0.375, 0.2779], ["As", 0.6151, 0.625, 0.2779], ["As", 0.885, 0.875, 0.2779], ["Ga", 0.0, 0.0, 0.2382], ["In", 0.25, 0.25, 0.2382], ["Ga", 0.0, 0.5, 0.2382], ["In", 0.25, 0.75, 0.2382], ["Ga", 0.5, 0.0, 0.2382], ["In", 0.75, 0.25, 0.2382], ["Ga", 0.5, 0.5, 0.2382], ["In", 0.75, 0.75, 0.2382], ["As", 0.1151, 0.375, 0.1985], ["As", 0.385, 0.125, 0.1985], ["As", 0.1151, 0.875, 0.1985], ["As", 0.385, 0.625, 0.1985], ["As", 0.6151, 0.375, 0.1985], ["As", 0.885, 0.125, 0.1985], ["As", 0.6151, 0.875, 0.1985], ["As", 0.885, 0.625, 0.1985], ["Ga", 0.0, 0.25, 0.1588], ["In", 0.25, 0.0, 0.1588], ["Ga", 0.0, 0.75, 0.1588], ["In", 0.25, 0.5, 0.1588], ["Ga", 0.5, 0.25, 0.1588], ["In", 0.75, 0.0, 0.1588], ["Ga", 0.5, 0.75, 0.1588], ["In", 0.75, 0.5, 0.1588], ["As", 0.1151, 0.125, 0.1191], ["As", 0.385, 0.375, 0.1191], ["As", 0.1151, 0.625, 0.1191], ["As", 0.385, 0.875, 0.1191], ["As", 0.6151, 0.125, 0.1191], ["As", 0.885, 0.375, 0.1191], ["As", 0.6151, 0.625, 0.1191], ["As", 0.885, 0.875, 0.1191], ["Ga", 0.0024, 0.9993, 0.0781], ["In", 0.2546, 0.2451, 0.0785], ["Ga", 0.9978, 0.4994, 0.0799], ["In", 0.2475, 0.7502, 0.0781], ["Ga", 0.5021, 0.998, 0.0792], ["In", 0.7507, 0.2512, 0.0789], ["Ga", 0.5048, 0.4971, 0.0792], ["In", 0.7508, 0.7492, 0.0778], ["As", 0.1181, 0.3785, 0.0416], ["As", 0.3884, 0.116, 0.0369], ["As", 0.1064, 0.8671, 0.0354], ["As", 0.3954, 0.627, 0.0403], ["As", 0.6166, 0.3737, 0.0373], ["As", 0.8969, 0.136, 0.0397], ["As", 0.6152, 0.877, 0.0376], ["As", 0.8771, 0.6115, 0.037], ["Ga", 0.9963, 0.2746, 0.9983], ["In", 0.2775, 0.9568, 0.9998], ["Ga", 0.0195, 0.7052, 0.9975], ["In", 0.2473, 0.514, 0.0044], ["Ga", 0.5271, 0.2257, 0.9984], ["In", 0.7467, 0.0241, 0.0038], ["Ga", 0.4906, 0.7558, 0.9965], ["In", 0.7659, 0.465, 0.9917], ["O", 0.6676, 0.0723, 0.6924], ["O", 0.4478, 0.9382, 0.7224], ["O", 0.116, 0.8316, 0.5904], ["O", 0.5704, 0.1241, 0.8877], ["O", 0.0344, 0.0245, 0.4396], ["Sr", 0.4817, 0.484, 0.9401], ["Sr", 0.4193, 0.2595, 0.8562], ["O", 0.0719, 0.2088, 0.9611], ["O", 0.9714, 0.4538, 0.8861], ["O", 0.0187, 0.1049, 0.8237], ["O", 0.342, 0.1283, 0.6845], ["Sr", 0.1989, 0.4795, 0.5938], ["Sr", 0.3195, 0.4329, 0.7642], ["O", 0.3083, 0.2573, 0.8005], ["O", 0.5206, 0.1749, 0.6324], ["Sr", 0.9408, 0.8382, 0.4637], ["O", 0.2424, 0.0147, 0.9492], ["La", 0.5043, 0.0039, 0.6643], ["Sr", 0.7019, 0.2419, 0.741], ["Sr", 0.4994, 0.7699, 0.4521], ["O", 0.5778, 0.6765, 0.9655], ["O", 0.3995, 0.5439, 0.6976], ["O", 0.9663, 0.4613, 0.444], ["O", 0.7397, 0.4376, 0.7685], ["O", 0.2848, 0.0404, 0.5103], ["Sr", 0.9276, 0.2734, 0.8543], ["Sr", 0.65, 0.9346, 0.7531], ["La", 0.9603, 0.7057, 0.6063], ["Sr", 0.1751, 0.2246, 0.5197], ["Sr", 0.9195, 0.8161, 0.8604], ["O", 0.7367, 0.4875, 0.5115], ["O", 0.355, 0.939, 0.6118], ["La", 0.264, 0.2219, 0.9464], ["La", 0.2313, 0.9757, 0.4567], ["O", 0.4611, 0.28, 0.9574], ["O", 0.4306, 0.4512, 0.877], ["Sr", 0.2049, 0.7867, 0.7804], ["O", 0.231, 0.9953, 0.78], ["O", 0.0259, 0.3823, 0.806], ["Sr", 0.8671, 0.0302, 0.6889], ["Sr", 0.2791, 0.8754, 0.5473], ["La", 0.9411, 0.9869, 0.7792], ["O", 0.2934, 0.149, 0.8908], ["O", 0.6306, 0.7202, 0.7385], ["O", 0.9032, 0.8659, 0.6454], ["O", 0.2387, 0.6008, 0.8058], ["O", 0.1399, 0.0059, 0.6543], ["O", 0.1662, 0.6172, 0.8917], ["Sr", 0.4302, 0.9964, 0.9142], ["O", 0.8723, 0.8959, 0.4074], ["Sr", 0.8921, 0.4934, 0.6636], ["O", 0.4305, 0.9793, 0.4399], ["Sr", 0.7358, 0.7568, 0.6784], ["La", 0.2258, 0.0037, 0.7164], ["Sr", 0.4333, 0.1237, 0.7731], ["O", 0.8559, 0.3129, 0.6982], ["O", 0.3924, 0.3715, 0.4262], ["La", 0.6819, 0.0911, 0.8337], ["O", 0.1312, 0.8124, 0.494], ["O", 0.5974, 0.1272, 0.4221], ["La", 0.2442, 0.8095, 0.6392], ["O", 0.5506, 0.9758, 0.8108], ["Sr", 0.5105, 0.3119, 0.5824], ["Sr", 0.2832, 0.1325, 0.6195], ["Sr", 0.9807, 0.2428, 0.448], ["O", 0.7799, 0.2921, 0.4483], ["O", 0.0915, 0.8976, 0.8886], ["Sr", 0.0083, 0.7696, 0.7048], ["Sr", 0.6136, 0.8072, 0.8506], ["La", 0.7761, 0.5451, 0.8834], ["O", 0.6157, 0.6052, 0.8501], ["Sr", 0.737, 0.2818, 0.5119], ["O", 0.3781, 0.8087, 0.8804], ["O", 0.6971, 0.4606, 0.9402], ["O", 0.2268, 0.7983, 0.711], ["La", 0.0693, 0.5436, 0.8366], ["La", 0.761, 0.762, 0.9557], ["Sr", 0.0467, 0.2424, 0.6816], ["La", 0.2252, 0.6536, 0.4794], ["O", 0.2531, 0.4323, 0.9548], ["O", 0.9613, 0.2718, 0.5158], ["La", 0.7395, 0.5184, 0.5742], ["O", 0.9446, 0.6773, 0.9536], ["O", 0.8814, 0.6118, 0.7181], ["Sr", 0.7548, 0.5153, 0.4472], ["La", 0.4875, 0.579, 0.6342], ["Sr", 0.9876, 0.4728, 0.5111], ["La", 0.6167, 0.4249, 0.8148], ["O", 0.7769, 0.0927, 0.7754], ["O", 0.5983, 0.4214, 0.66], ["O", 0.5458, 0.5603, 0.441], ["O", 0.3904, 0.6949, 0.5041], ["Sr", 0.7181, 0.2437, 0.6465], ["Sr", 0.5084, 0.5057, 0.5085], ["La", 0.6955, 0.2379, 0.9195], ["Sr", 0.2016, 0.5147, 0.675], ["O", 0.3005, 0.78, 0.4377], ["Sr", 0.1914, 0.0315, 0.8469], ["O", 0.3035, 0.6309, 0.6233], ["Sr", 0.5986, 0.5034, 0.726], ["O", 0.5409, 0.5167, 0.5755], ["O", 0.7557, 0.3251, 0.5839], ["La", 0.4407, 0.7395, 0.7201], ["O", 0.057, 0.3867, 0.6347], ["O", 0.7581, 0.7604, 0.8963], ["O", 0.5771, 0.2291, 0.8086], ["O", 0.9455, 0.5277, 0.5734], ["O", 0.5198, 0.7643, 0.6649], ["O", 0.8907, 0.6298, 0.8334], ["O", 0.059, 0.6476, 0.653], ["O", 0.2209, 0.1983, 0.4509], ["Sr", 0.9363, 0.431, 0.7492], ["La", 0.8189, 0.703, 0.7746], ["Sr", 0.446, 0.1908, 0.4677], ["O", 0.8378, 0.8703, 0.7287], ["O", 0.9083, 0.1548, 0.6309], ["O", 0.1749, 0.4306, 0.531], ["O", 0.155, 0.6483, 0.98], ["O", 0.01, 0.7872, 0.7781], ["O", 0.113, 0.1573, 0.5809], ["O", 0.5265, 0.2964, 0.5167], ["La", 0.3965, 0.6058, 0.8456], ["O", 0.7334, 0.3574, 0.865], ["La", 0.2211, 0.7857, 0.9175], ["O", 0.913, 0.3839, 0.9754], ["Sr", 0.1244, 0.2236, 0.7788], ["O", 0.8413, 0.1407, 0.8975], ["Sr", 0.9871, 0.0385, 0.9324], ["La", 0.4349, 0.3085, 0.6772], ["O", 0.5023, 0.3127, 0.7348], ["O", 0.8307, 0.9391, 0.9633], ["La", 0.0154, 0.0017, 0.6091], ["O", 0.6456, 0.1443, 0.9784], ["O", 0.474, 0.537, 0.7891], ["O", 0.7617, 0.7264, 0.4504], ["O", 0.3413, 0.3625, 0.6226], ["La", 0.0653, 0.5055, 0.936], ["O", 0.0371, 0.0816, 0.7289], ["O", 0.1404, 0.3788, 0.7225], ["O", 0.7813, 0.6308, 0.6274], ["O", 0.3872, 0.8446, 0.9725], ["O", 0.1234, 0.6273, 0.4199], ["La", 0.9653, 0.2941, 0.5868], ["O", 0.7836, 0.8665, 0.813]]}, "definitions": "The barrier for holes is the channel's valence edge less the insulator's, and that for electrons is the insulator's conduction edge less the channel's. By our own rule, the glass's valence edge passes over one filled level for every 20 anions, which in oxides usually puts it 0.2 to 0.7 eV under the highest, and with nitrogen can put it further. Its conduction edge passes over up to as many empty levels that are spread over fewer than ten atoms.", "run_times": ["r²SCAN and HSE06 on the channel's crystal in our DFT code (8 atoms): 279 s on 16 vCPUs (AMD EPYC).", "melt, quench and vibrations of the glass with PET-MAD, 6 runs (99 atoms): 1,492 to 2,119 s each on 4 vCPUs (AMD EPYC).", "r²SCAN relaxation of the glass in our DFT code, 6 runs (99 atoms): 334 to 785 s each on 16 vCPUs (AMD EPYC, Intel Xeon).", "levels of the glass in our DFT code, once with HSE06 and twice with dielectric-dependent PBE0, 6 runs (99 atoms): 349 to 978 s each on 16 vCPUs (AMD EPYC, Intel Xeon).", "melt and quench of the insulator on the channel with PET-MAD, 10 runs (232 atoms): 476 to 1,099 s each on 16 vCPUs (AMD EPYC, Intel Xeon).", "r²SCAN relaxation of the stack in our DFT code, 10 runs (232 atoms): 401 to 931 s each on 16 vCPUs (AMD EPYC, Intel Xeon)."]}